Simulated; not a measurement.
{"formula": "La3YO6", "space_group": "Ia-3", "property": "large polarons", "method": {"name": "r²SCAN, by Fröhlich's model and Feynman's solution of it, from the band masses, the Born charges and the vibrations at Γ", "program": "dft", "known_error": "In our tests on six simple semiconductors and halides, the electrons' coupling lay within 20% of the value that follows from measurements in five (listed by Devreese, arXiv:cond-mat/0004497) and was half of it in CuCl (whose measured phonon we took from memory), and holes, edges of d or f bands and compounds of Pb, Bi or Po weren't tested."}, "notes": ["Masses are in electron masses, at the polar phonons' energy from each band edge, and α is the Fröhlich coupling. The model leaves out short-range forces, which can trap a carrier whatever its α.", "The remaining notes are on the crystal's structure and ground state.", "The gap in r²SCAN is typically 20 to 30% too narrow, by our tests."], "structure": {"cell": {"a": 11.192}, "sites": [["La", "24d", 0.2815, 0, 0.25], ["Y", "8a", 0, 0, 0], ["O", "48e", 0.0954, 0.1343, 0.6266]], "relaxed_in": "r²SCAN", "starting_structure": "an ordered model of a disordered alloy, made by putting other elements into a structure from the Materials Project or the Crystallography Open Database and relaxing it with the learned potential PET-OMat"}, "values": {"electron_frohlich_coupling": 2.25, "electron_polaron_binding_meV": 153, "electron_polaron_mass_m_e": 1.1, "hole_frohlich_coupling": 3.46, "hole_polaron_binding_meV": 240, "hole_polaron_mass_m_e": 4.2, "mean_longitudinal_polar_phonon_meV": 66}, "ground_state": {"method": "r²SCAN", "program": "dft", "energy_above_hull_meV_per_atom": 23, "magnetic_order": "none"}, "notes_on_the_results": {"notes": ["ε∞ is 3.96 and ε₀ is 16.4, and 1/ε∞ − 1/ε₀, as a mean over directions, is 0.192. The longitudinal polar modes that screen most lie at about 65 meV.", "Electrons, at Γ: the conductivity mass is 0.69, and α uses ⟨√m⟩² = 0.66. Summed over the polar modes, α is 2.25, and with a mean phonon of 66 meV the length √(ħ/2mω) is 9.3 Å. The polaron is bound by 153 meV, and its mass is 1.1.", "Holes, at H: the conductivity mass is 2.0, and α uses ⟨√m⟩² = 1.6. Summed over the polar modes, α is 3.46, and with a mean phonon of 66 meV the length √(ħ/2mω) is 6.1 Å. The polaron is bound by 240 meV, and its mass is 4.2.", "Each band within 0.12 eV of an edge is calculated out to 0.4 Å⁻¹ from it, and interpolated smoothly between the calculated directions. The conductivity mass is from the carriers' mean squared speed in those bands, by Boltzmann's weights. Their kT is set to two fifths of the phonons' energy, so that a parabolic band's current would be carried at that energy.", "For the coupling and the range of masses, a band is taken as a parabola in each direction, which understates α and the polaron's mass where it flattens further out. Where it doesn't reach the phonons' energy, the parabola is fitted where it comes nearest to that, and is rough. In the coupling, a split-off band counts by its Boltzmann factor at 300 K, or is left out if it's over 0.04 eV away and flat in some direction. A polaron's mass is the conductivity mass times the factor that Feynman's whole solution gives for the ellipsoid that best fits its band.", "The remaining notes are on the crystal's structure and ground state.", "Another structure of this formula, one built by analogy in space group R-3, lies 20 meV per atom below the crystal."]}, "run_times": {"this_property": ["r²SCAN DFPT Γ-point phonons, permittivity and Born charges with their ground state (40 atoms, 3×3×3 k-mesh, 3×3×3 k-mesh for the density and further k-points of its own for the field's response): 2.1 min on 16 vCPUs (AMD EPYC).", "r²SCAN single point with band energies, 2 runs (40 atoms, 3×3×3 k-mesh, bands at 56 k-points): 34 to 39 s each on 16 vCPUs (AMD EPYC).", "Together these used 53 vCPU-minutes."]}}